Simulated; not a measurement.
{"formula": "BaSrAgIn", "space_group": "Amm2", "property": "optical response and colour of a metal", "method": {"name": "r²SCAN", "program": "dft", "known_error": "In our tests on 21 metals, its reflectance near 633 nm missed the measured one by 4 percentage points in the median, but by 19 to 28 in copper, TiN and AuAl₂, and in an earlier test by 38 in VN."}, "notes": ["The spectrum is that of independent particles, without local fields or spin–orbit coupling. The free electrons' damping isn't calculated, but taken as 0.1 eV. The transitions between bands are smeared by 0.1 eV, and their lifetimes, which would smooth peaks and dips, are left out.", "A reflectance is a flat surface's at normal incidence, and the colour is that of its mirror reflection in daylight. They and ε are means over polarisations. The film is free-standing and has that mean ε, and the sunlight is AM1.5G. The sphere is far smaller than the wavelength, and a value for a range is a mean over photon energy.", "r²SCAN puts the filled d bands of Ag too high, so any transitions from them begin too low, in a true metal by some tenths of an eV.", "The lowest plasmon is taken as the first energy at which ε₁ rises through zero with an ε₂ under 2, or under 5 if that zero is sharp. The strongest peak of energy loss can lie far higher. Over 8 eV ε₁ often grazes zero, so the plasmon can be many eV wide, and another zero could have counted. Its energy hasn't been tested against measurement."], "structure": {"cell": {"a": 5.009, "b": 4.629, "c": 12.721}, "sites": [["Ba", "2a", 0, 0, 0], ["Sr", "2b", 0.5, 0, 0.283], ["Ag", "2b", 0.5, 0, 0.5937], ["In", "2a", 0, 0, 0.713]], "relaxed_in": "r²SCAN", "starting_structure": "a calculated one from the Alexandria database"}, "values": {"unscreened_plasma_energy_of_free_electrons_eV": 3.22, "least_unscreened_plasma_energy_over_polarisations_eV": 2.26, "polarisation_of_plasmon_and_onset": "along a", "lowest_plasmon_eV": 8.42, "interband_onset_eV": null, "reflectance_percent": {"450 nm": 43, "550 nm": 50, "633 nm": 54, "650 nm": 55}, "permittivity_at_633_nm": {"ε1": -4.0, "ε2": 9.5}, "interband_ε2": {"0.5 eV": 50, "0.75 eV": 31, "1 eV": 23, "1.25 eV": 17, "1.5 eV": 16, "2 eV": 9.5, "3 eV": 5.3, "5 eV": 4.1}, "plasmonic_quality_−ε1/ε2_at_633_nm": 0.42, "colour_CIELAB": {"L*": 76, "a*": 3, "b*": 8, "C*": 9}, "sunlight_absorbed_by_an_opaque_piece_percent": 43, "daylight_through_a_10_nm_film_percent": 47, "width_of_hyperbolic_range_eV": 0.0, "absorption_of_a_small_sphere_in_water_um2_per_um3": {"400 to 700 nm": 36, "700 to 1350 nm": 8.5}, "mean_interband_ε2_from_800_to_2500_nm": 26}, "ground_state": {"method": "r²SCAN", "program": "dft", "energy_above_hull_meV_per_atom": 75, "magnetic_order": "none"}, "notes_on_the_results": {"notes": ["The free electrons' plasma energy is 3.22 eV (3.8 along a, 3.4 along b and 2.3 along c). The plasmon is given for light polarised along a, where the crystal conducts best. That polarisation's ε₁ first rises through zero at 2.85 eV, but with an ε₂ of 5.5 that is too damped to count as a plasmon. The lowest zero that is sharp, or has little loss, is the plasmon at 8.42 eV.", "For light polarised along a, the ε₂ of the transitions between bands is already over 1 at 0.3 eV, the lowest energy that is looked at, so no onset is given. A clear window, in which it stays under 1 just above the plasmon, is looked for only where the plasmon lies under 5 eV.", "At 633 nm, by axis, ε is −5.6 + 5.8i along a, −2.9 + 8.9i along b and −3.4 + 14i along c. Depending on the polarisation, it reflects 61% along a, 49% along b and 53% along c, a contrast of 12 points.", "Between 0.5 and 5 eV, a small sphere of it in water absorbs with its most prominent peak at 3.48 eV, where its cross-section for each volume is 75 μm² per μm³ and ε is −2.2 + 3.2i for the polarisation that absorbs most. The sphere's plasmon needs ε₁ near −3.5 and a small ε₂.", "From 4.34 eV to 5.17 eV, ε₁ is negative for one polarisation and positive for another, and that is the widest of several such stretches. But to count as hyperbolic it has to be larger in size than ε₂ in both, and no such range is 0.05 eV wide. Within that stretch it comes nearest at 5.01 eV, where ε is −1.1 + 4.2i along a, 1.1 + 4.1i along b and −0.20 + 4.0i along c."]}, "run_times": {"this_property": ["r²SCAN single point with independent-particle optics (4 atoms, 420 k-points, 210-point k-mesh for the optics, 77 bands, k·p interpolation between the k-points): 58 s on 4 vCPUs (AMD EPYC)."]}}